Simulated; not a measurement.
{"formula": "Ba4SnS5", "space_group": "I4", "property": "infrared spectrum", "method": {"name": "r²SCAN+rVV10, from the harmonic vibrations at Γ and the Born charges, with the response to a field in r²SCAN", "program": "dft", "known_error": "In our tests of r²SCAN on 200 measured infrared and Raman lines of 41 crystals, half of the frequencies were within 1.6% and nine in ten within 7%, soft ones worst, but no intensity was compared with a measurement."}, "notes": ["By symmetry, the optical modes are 6B, seen in Raman spectra alone; and 7A + 7E, seen in both Raman and infrared spectra.", "Only a few kinds of bond are examined in naming a mode's motion, so it may also stretch others.", "The lines are at their harmonic, transverse frequencies, and a negative one is imaginary. Stability away from Γ wasn't calculated. Intensities are areas, averaged over directions and for a mole of the formula as it's written. A relative one has the largest as 100, and is null where symmetry forbids the line. Brackets give the direction of the field that is absorbed. Only the main shares of the kinetic energy are given.", "The values leave out spin–orbit coupling.", "The remaining notes are on the crystal's structure and ground state.", "The gap in r²SCAN+rVV10 is typically 20 to 30% too narrow, by our tests."], "caution": "Some of these results are doubtful; see the notes after them.", "values": {"infrared_active_lines": 14, "strongest_line_cm-1": 117, "its_intensity_km_per_mol": 1247, "total_intensity_km_per_mol": 4245, "highest_polar_longitudinal_frequency_cm-1": 285, "lines": [{"frequency_cm-1": -6, "symmetry": "E (⊥ c)", "relative_intensity": 59, "raman_active": true, "kinetic_energy": "Sn 65%, S 23%"}, {"frequency_cm-1": 69, "symmetry": "A (∥ c)", "relative_intensity": 4, "raman_active": true, "kinetic_energy": "Sn 52%, Ba 31%, S 17%"}, {"frequency_cm-1": 73, "symmetry": "B", "relative_intensity": null, "raman_active": true, "kinetic_energy": "Ba 91%"}, {"frequency_cm-1": 74, "symmetry": "E (⊥ c)", "relative_intensity": 2, "raman_active": true, "kinetic_energy": "Ba 87%"}, {"frequency_cm-1": 84, "symmetry": "A (∥ c)", "relative_intensity": 1, "raman_active": true, "kinetic_energy": "Ba 93%"}, {"frequency_cm-1": 84, "symmetry": "B", "relative_intensity": null, "raman_active": true, "kinetic_energy": "Ba 97%"}, {"frequency_cm-1": 100, "symmetry": "E (⊥ c)", "relative_intensity": 6, "raman_active": true, "kinetic_energy": "Ba 89%"}, {"frequency_cm-1": 107, "symmetry": "B", "relative_intensity": null, "raman_active": true, "kinetic_energy": "Ba 92%"}, {"frequency_cm-1": 108, "symmetry": "A (∥ c)", "relative_intensity": 2, "raman_active": true, "kinetic_energy": "Ba 88%"}, {"frequency_cm-1": 117, "symmetry": "E (⊥ c)", "relative_intensity": 100, "raman_active": true, "kinetic_energy": "S 62%, Ba 25%"}, {"frequency_cm-1": 152, "symmetry": "B", "relative_intensity": null, "raman_active": true, "kinetic_energy": "S 92%"}, {"frequency_cm-1": 168, "symmetry": "A (∥ c)", "relative_intensity": 23, "raman_active": true, "kinetic_energy": "S 90%"}, {"frequency_cm-1": 172, "symmetry": "A (∥ c)", "relative_intensity": 43, "raman_active": true, "kinetic_energy": "S 89%"}, {"frequency_cm-1": 173, "symmetry": "E (⊥ c)", "relative_intensity": 11, "raman_active": true, "kinetic_energy": "S 89%"}, {"frequency_cm-1": 180, "symmetry": "B", "relative_intensity": null, "raman_active": true, "kinetic_energy": "S 90%"}, {"frequency_cm-1": 190, "symmetry": "A (∥ c)", "relative_intensity": 0, "raman_active": true, "kinetic_energy": "S 95%"}, {"frequency_cm-1": 192, "symmetry": "E (⊥ c)", "relative_intensity": 56, "raman_active": true, "kinetic_energy": "S 92%"}, {"frequency_cm-1": 210, "symmetry": "B", "relative_intensity": null, "raman_active": true, "kinetic_energy": "S 98%"}, {"frequency_cm-1": 210, "symmetry": "E (⊥ c)", "relative_intensity": 6, "raman_active": true, "kinetic_energy": "S 96%"}, {"frequency_cm-1": 243, "symmetry": "A (∥ c)", "relative_intensity": 27, "raman_active": true, "kinetic_energy": "S 78%, Sn 22%", "motion": "stretches Sn–S"}]}, "structure": {"cell": {"a": 9.921, "c": 6.36}, "sites": [["Ba", "8c", 0.1002, 0.2979, 0], ["Sn", "2a", 0, 0, 0.4881], ["S", "2a", 0, 0, 0.0888], ["S", "8c", 0.0968, 0.2942, 0.499]], "relaxed_in": "r²SCAN+rVV10", "starting_structure": "a calculated one from the Alexandria database"}, "ground_state": {"method": "r²SCAN+rVV10", "program": "dft", "energy_above_hull_meV_per_atom": 41, "magnetic_order": "none"}, "notes_on_the_results": {"notes": ["The Born charges, as means over directions and each element's atoms, are 2.62 for Ba, 3.02 for Sn and −2.70 for S. A line's dipole needn't follow from the mean Born charges, since their principal values run from 2.08 to 3.49 for Sn and from −3.34 to −2.10 for S.", "The lowest vibration at Γ, at 6i cm⁻¹, is too near zero to tell whether the crystal would distort."]}, "run_times": {"this_property": ["r²SCAN+rVV10 finite-difference Γ-point phonons with their ground state (10 atoms, 45 k-points): 38 s on 16 vCPUs (AMD EPYC).", "r²SCAN DFPT permittivity and Born charges with their ground state (10 atoms, 45 k-points, 6×6×6 k-mesh for the density and further k-points of its own for the field's response): 43 s on 16 vCPUs (AMD EPYC).", "Together these used 22 vCPU-minutes."]}}